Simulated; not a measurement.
{"material": "amorphous SiO₂/largely crystalline HfO₂ with an oxide layer of 75% Al and 25% Ba", "family": "dipole layers between amorphous silica and largely crystalline hafnia", "design": {"dopant": "Ba", "codopant": "Al", "share": 75}, "added_cations_1e14_per_cm2": {"Al": 5.44, "Ba": 1.81}, "method": "Learned potentials made this structure. NEP89 quenched the two films, and PET-MAD relaxed them, and then, with every mass set to 25 u, melted the middle of the stack at 5000 K, held it at 3200 K for 4.5 ps, cooled it to 1400 K in 9 ps and then to 100 K, and relaxed it. r²SCAN at 500 eV (PAW, Γ point, dipole correction) then relaxed it for up to 12 steps, towards 0.12 eV/Å. Atoms tagged 0 stayed where the potentials put them, and those tagged 2 moved as one body. The undoped stacks' and crystalline oxides' values were calculated beforehand in the DFT code, with the same PAW files. A threshold shift is the vacuum step of a blank, which is the same stack with a layer of HfO₂, less this stack's.", "check_against_measurements": "This method missed its check: for six elements, differences between mean shifts were 0.32 V off, where 0.25 was allowed and predicting no change gives 0.44. That supports a large change's direction, and not its size. The other quantities are unchecked. Measured with Al alone, in other stacks: +40 mV for each 10¹⁴/cm² (Suarez-Segovia et al., IEEE Electron Device Letters), and +0.12 V for 0.56 nm of its oxide (Zheng et al., IEEE Transactions on Electron Devices, 2022). No measured shift was compared for Ba.", "limits": "There is no silicon channel, gate metal or fixed charge, and the layer was put at the interface by hand. The potentials have no explicit long-range electrostatics. PET-MAD's energies favour large dipoles more than r²SCAN's do, so it probably exaggerates differences between layers. The slab's free faces can set its gap. The melt's height is fixed by an assumed volume for each oxide, which the added thickness mostly repeats.", "note": "This is one small glass. Its step scatters from glass to glass by 0.6 to 1.2 V, depending on the layer, so only the mean of many is a prediction. A state's shares are as the DFT code divides it among the atoms, and another division would give other shares.", "zero_of_the_shifts": "The blank only adds HfO₂ to HfO₂, which should shift nothing, yet its vacuum step lies 0.26 ± 0.05 V from that of the stack with no layer, for an unknown cause. So the zero of these shifts is unsure by about that much, and those from the blank were mostly more negative than the measured ones.", "threshold_shift_of_all_cells_V": {"mean": -0.43, "standard_error": 0.08, "cells": 127, "mean_from_the_stack_with_no_layer": -0.165}, "r2SCAN": {"vacuum_step_hafnia_less_silica_eV": -0.257, "slab_gap_eV": 4.167, "highest_filled_state_shares": {"O": 0.95, "Si": 0.0, "Hf": 0.02, "Al": 0.02, "Ba": 0.01}, "lowest_empty_state_shares": {"O": 0.71, "Si": 0.24, "Hf": 0.01, "Al": 0.01, "Ba": 0.02}, "threshold_shift_V": -0.798, "largest_force_left_eV_per_angstrom": 0.193, "dopants": {"Al": {"effective_coordination_number": 4.14, "oxygen_bond_angstrom": 1.796, "share_of_its_oxygens_on_Si": 0.14, "share_of_its_oxygens_on_Hf": 0.76}, "Ba": {"effective_coordination_number": 6.59, "oxygen_bond_angstrom": 2.796, "share_of_its_oxygens_on_Si": 0.5, "share_of_its_oxygens_on_Hf": 0.5}}, "Si_O_Si_bridges": 46, "oxygens_on_one_Si": 4, "O_O_bonds": 0}, "structure_from_the_learned_potentials": {"cell_angstrom": [10.5, 10.5, 29.0], "elements": "O Si O O O Si Si Si Si O O Si O O Si O O Si O O O Si O O O O O Si Si Si O O O O O Si O Si O Si O O O Si Si O O O Si Si O O Si O Si O O O O O O Si O O Si O O O O O O Si Hf O O Hf O Hf O Hf O O Hf O Hf O O O O O Hf Hf Hf O O Hf O O O Hf O Hf O Hf O O O O Hf Hf Hf Hf O Hf O O O Hf O O O O O Hf O Hf O O O O Hf O O O O Hf O O O O O Hf O O Al Al O O Ba Al O O Ba O O O O O Al Al Al O O", "tags": "0001011010000111101011011110001101000101110000011001111010000110010101112222112111222211111122212211222211112211122221122121221111122111212222111111111111111111111", "positions_angstrom": [[9.705, 2.914, 5.384], [5.353, 4.503, 6.795], [2.316, 9.972, 5.909], [6.213, 3.742, 10.692], [0.91, 6.389, 7.725], [9.223, 5.044, 13.73], [5.364, 0.049, 11.85], [0.956, 6.766, 6.126], [1.757, 7.23, 11.656], [6.154, 0.969, 7.991], [7.594, 1.298, 5.822], [10.492, 2.656, 8.535], [0.578, 3.699, 7.439], [9.229, 6.198, 10.346], [5.007, 2.699, 10.982], [1.622, 7.339, 10.064], [2.27, 10.11, 10.246], [9.18, 1.547, 6.161], [5.381, 10.137, 10.224], [6.654, 5.392, 6.416], [1.285, 3.411, 11.682], [2.479, 9.976, 11.854], [1.204, 1.643, 8.913], [1.184, 0.032, 12.624], [0.254, 7.55, 12.19], [5.761, 1.641, 11.931], [8.0, 4.471, 14.582], [7.882, 5.614, 7.421], [3.874, 9.891, 6.446], [2.011, 6.292, 8.911], [0.921, 2.257, 15.028], [8.137, 8.151, 10.947], [5.508, 2.968, 6.278], [2.38, 5.801, 12.092], [10.183, 0.298, 5.811], [0.75, 9.684, 6.374], [4.953, 0.424, 5.743], [7.908, 7.018, 9.739], [9.308, 1.839, 7.76], [2.448, 4.402, 11.223], [10.238, 10.343, 10.442], [3.833, 3.662, 11.561], [0.666, 5.363, 5.302], [6.073, 1.426, 6.425], [3.725, 6.947, 6.608], [9.153, 5.271, 6.577], [5.13, 4.514, 8.416], [2.248, 4.86, 9.659], [10.195, 3.196, 11.47], [10.303, 4.247, 6.118], [4.221, 5.457, 6.151], [9.906, 3.311, 9.879], [0.978, 0.064, 9.371], [9.228, 9.979, 13.112], [6.322, 4.759, 9.493], [3.804, 10.355, 8.01], [9.74, 1.788, 12.057], [2.442, 7.147, 5.672], [4.506, 8.368, 6.371], [0.769, 9.697, 8.008], [0.193, 8.203, 5.909], [9.262, 7.153, 11.702], [8.673, 6.526, 13.098], [7.91, 7.113, 8.072], [4.909, 0.551, 8.96], [2.691, 8.388, 12.273], [7.689, 4.542, 8.642], [4.404, 1.95, 9.664], [3.37, 6.848, 8.204], [3.79, 0.219, 12.305], [6.473, 6.283, 10.094], [10.155, 0.239, 12.062], [0.84, 6.577, 23.259], [0.832, 2.575, 21.691], [0.84, 5.1, 21.875], [4.338, 1.323, 23.271], [8.202, 1.614, 17.709], [2.637, 10.375, 18.097], [2.59, 5.427, 23.691], [0.863, 2.342, 19.601], [5.707, 3.618, 16.172], [3.807, 1.636, 17.528], [6.088, 3.986, 22.165], [6.09, 0.175, 23.698], [0.836, 1.32, 23.271], [7.836, 10.354, 21.877], [9.874, 10.366, 15.991], [2.653, 3.736, 20.061], [2.611, 8.995, 19.901], [4.319, 4.032, 18.199], [5.857, 5.403, 17.628], [4.345, 2.44, 19.556], [7.839, 6.576, 23.262], [4.335, 7.824, 21.684], [0.838, 10.355, 21.87], [9.63, 5.055, 18.26], [2.587, 2.617, 23.645], [7.833, 2.576, 21.685], [6.253, 6.777, 16.259], [9.538, 0.008, 18.217], [6.091, 7.866, 23.639], [7.838, 1.325, 23.269], [4.339, 10.351, 21.882], [2.588, 3.985, 22.169], [9.436, 3.78, 19.952], [2.592, 1.203, 19.718], [9.6, 1.239, 19.792], [2.527, 6.508, 19.889], [6.088, 9.238, 22.167], [9.587, 9.241, 22.155], [7.786, 3.025, 16.032], [2.516, 5.118, 18.427], [2.178, 10.172, 16.128], [4.339, 6.571, 23.266], [2.582, 7.869, 23.636], [9.581, 2.621, 23.647], [7.834, 7.826, 21.676], [0.82, 7.689, 19.531], [0.862, 3.915, 18.385], [9.589, 5.431, 23.689], [4.338, 5.1, 21.876], [7.621, 4.244, 18.029], [9.589, 7.872, 23.626], [4.277, 7.709, 19.504], [4.335, 2.572, 21.686], [2.587, 9.237, 22.161], [4.494, 9.383, 18.171], [0.776, 1.184, 17.803], [8.602, 6.933, 17.608], [6.118, 8.935, 20.1], [7.959, 7.648, 19.572], [9.59, 0.177, 23.687], [6.088, 5.425, 23.69], [9.468, 9.07, 19.905], [6.041, 1.173, 19.324], [7.769, 2.581, 19.489], [2.584, 0.174, 23.69], [7.888, 8.757, 15.175], [7.838, 5.104, 21.874], [0.84, 7.826, 21.673], [6.085, 2.617, 23.64], [9.586, 3.988, 22.17], [6.058, 3.593, 20.089], [0.756, 9.138, 18.109], [0.88, 0.854, 15.966], [6.049, 10.042, 18.726], [7.82, 1.42, 14.969], [4.031, 6.5, 17.864], [0.662, 7.974, 15.638], [8.533, 10.343, 14.708], [0.869, 6.366, 17.85], [0.16, 5.192, 14.504], [6.14, 7.311, 13.567], [6.216, 6.553, 19.266], [2.527, 4.156, 16.288], [6.109, 9.535, 12.772], [7.51, 9.252, 17.962], [9.611, 6.474, 19.869], [4.017, 3.146, 16.623], [0.795, 3.858, 15.621], [7.519, 7.937, 16.624], [9.699, 3.892, 16.534], [9.401, 4.288, 12.312]]}, "structure_after_r2SCAN": {"cell_angstrom": [10.5, 10.5, 29.0], "elements": "O Si O O O Si Si Si Si O O Si O O Si O O Si O O O Si O O O O O Si Si Si O O O O O Si O Si O Si O O O Si Si O O O Si Si O O Si O Si O O O O O O Si O O Si O O O O O O Si Hf O O Hf O Hf O Hf O O Hf O Hf O O O O O Hf Hf Hf O O Hf O O O Hf O Hf O Hf O O O O Hf Hf Hf Hf O Hf O O O Hf O O O O O Hf O Hf O O O O Hf O O O O Hf O O O O O Hf O O Al Al O O Ba Al O O Ba O O O O O Al Al Al O O", "tags": "0001011010000111101011011110001101000101110000011001111010000110010101112222112111222211111122212211222211112211122221122121221111122111212222111111111111111111111", "positions_angstrom": [[9.705, 2.914, 5.384], [5.353, 4.503, 6.795], [2.316, 9.972, 5.909], [6.102, 3.8, 10.704], [0.91, 6.389, 7.725], [8.621, 5.022, 13.519], [5.34, 0.142, 11.872], [0.956, 6.766, 6.126], [1.633, 7.23, 11.651], [6.154, 0.969, 7.991], [7.594, 1.298, 5.822], [10.492, 2.656, 8.535], [0.578, 3.699, 7.439], [9.187, 6.277, 10.316], [4.885, 2.758, 10.941], [1.573, 7.34, 10.054], [2.283, 10.144, 10.261], [9.18, 1.547, 6.161], [5.36, 10.177, 10.262], [6.654, 5.392, 6.416], [1.082, 3.495, 11.731], [2.419, 9.967, 11.877], [1.204, 1.643, 8.913], [1.085, 0.048, 12.559], [0.127, 7.552, 12.192], [5.587, 1.737, 11.945], [7.196, 4.544, 14.071], [7.882, 5.614, 7.421], [3.874, 9.891, 6.446], [2.011, 6.292, 8.911], [0.059, 2.272, 14.694], [8.056, 8.257, 10.822], [5.508, 2.968, 6.278], [2.263, 5.81, 12.097], [10.183, 0.298, 5.811], [0.75, 9.684, 6.374], [4.953, 0.424, 5.743], [7.866, 7.063, 9.699], [9.308, 1.839, 7.76], [2.289, 4.408, 11.238], [10.22, 10.298, 10.362], [3.668, 3.644, 11.532], [0.666, 5.363, 5.302], [6.073, 1.426, 6.425], [3.725, 6.947, 6.608], [9.153, 5.271, 6.577], [5.13, 4.514, 8.416], [2.185, 4.86, 9.661], [10.009, 3.205, 11.445], [10.303, 4.247, 6.118], [4.221, 5.457, 6.151], [9.869, 3.34, 9.833], [0.99, 0.064, 9.362], [9.063, 9.885, 12.904], [6.316, 4.771, 9.487], [3.804, 10.355, 8.01], [9.602, 1.743, 11.92], [2.442, 7.147, 5.672], [4.506, 8.368, 6.371], [0.769, 9.697, 8.008], [0.193, 8.203, 5.909], [9.128, 7.257, 11.649], [8.347, 6.586, 12.9], [7.91, 7.113, 8.072], [4.909, 0.551, 8.96], [2.586, 8.369, 12.259], [7.689, 4.542, 8.642], [4.372, 1.964, 9.614], [3.37, 6.848, 8.204], [3.788, 0.072, 12.394], [6.442, 6.306, 10.067], [10.054, 0.209, 11.965], [-0.146, 6.57, 22.737], [-0.155, 2.568, 21.169], [-0.146, 5.093, 21.353], [3.352, 1.316, 22.75], [7.149, 1.584, 17.193], [1.66, 10.355, 17.641], [1.603, 5.419, 23.169], [-0.116, 2.36, 19.051], [4.81, 3.585, 15.647], [2.867, 1.631, 17.061], [5.101, 3.979, 21.643], [5.104, 0.168, 23.176], [-0.15, 1.313, 22.749], [6.85, 10.346, 21.355], [8.898, 10.379, 15.582], [1.625, 3.749, 19.506], [1.644, 8.99, 19.394], [3.44, 4.024, 17.727], [4.924, 5.408, 17.099], [3.383, 2.418, 19.05], [6.852, 6.569, 22.74], [3.348, 7.817, 21.162], [-0.148, 10.348, 21.348], [8.648, 5.04, 17.751], [1.6, 2.61, 23.124], [6.847, 2.569, 21.164], [5.348, 6.792, 15.706], [8.545, -0.009, 17.708], [5.104, 7.859, 23.117], [6.851, 1.318, 22.748], [3.353, 10.344, 21.361], [1.602, 3.977, 21.648], [8.556, 3.766, 19.399], [1.609, 1.209, 19.237], [8.607, 1.256, 19.262], [1.592, 6.511, 19.363], [5.101, 9.231, 21.645], [8.601, 9.234, 21.634], [6.863, 2.939, 15.496], [1.602, 5.111, 17.895], [1.22, 10.144, 15.681], [3.352, 6.564, 22.744], [1.595, 7.862, 23.115], [8.594, 2.613, 23.126], [6.847, 7.819, 21.155], [-0.151, 7.651, 19.036], [-0.041, 3.836, 17.62], [8.603, 5.424, 23.167], [3.351, 5.093, 21.354], [6.642, 4.253, 17.582], [8.602, 7.864, 23.105], [3.319, 7.699, 18.984], [3.348, 2.565, 21.164], [1.6, 9.23, 21.64], [3.523, 9.366, 17.654], [-0.187, 1.149, 17.342], [7.626, 6.862, 17.15], [5.146, 8.934, 19.575], [6.985, 7.625, 19.084], [8.603, 0.169, 23.165], [5.102, 5.418, 23.168], [8.455, 9.062, 19.392], [5.065, 1.153, 18.82], [6.785, 2.577, 18.967], [1.597, 0.167, 23.168], [7.3, 8.547, 14.72], [6.851, 5.096, 21.352], [-0.146, 7.818, 21.151], [5.099, 2.61, 23.119], [8.6, 3.981, 21.648], [5.086, 3.566, 19.597], [-0.225, 9.113, 17.652], [-0.081, 0.814, 15.521], [5.074, 10.029, 18.193], [7.052, 1.374, 14.411], [3.095, 6.49, 17.329], [-0.335, 7.972, 15.187], [7.663, 10.223, 14.081], [-0.108, 6.322, 17.397], [-0.572, 5.191, 14.457], [5.689, 7.156, 13.118], [5.231, 6.547, 18.752], [1.735, 4.166, 15.84], [6.29, 9.769, 12.771], [6.525, 9.224, 17.422], [8.625, 6.447, 19.392], [3.146, 3.125, 16.152], [-0.054, 3.775, 15.525], [6.634, 7.904, 16.147], [8.646, 3.758, 16.097], [9.037, 4.238, 12.157]]}, "run_times": ["melt and quench of 2 cells with the learned potential PET-MAD, 64 runs (163 atoms): 2,420 to 5,878 s each on 4 vCPUs (AMD EPYC, Intel Xeon).", "r²SCAN relaxation, 127 runs (163 atoms): 106 to 1,000 s each on 16 vCPUs (AMD EPYC, Intel Xeon).", "HSE06 single point, 4 runs (163 atoms): 404 to 1,352 s each on 16 vCPUs (AMD EPYC, Intel Xeon)."]}